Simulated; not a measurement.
{"series": "Ru(C2H4)Cl3*, on the clean faces of conductors", "what_changes": "the face", "about": "These values are gathered from the members' own records, and the series may have further members that aren't given here. A pair of members is compared in the methods that have both. The methods disagree on it if two put it in opposite orders, each by more than any stated margin, and it's otherwise too close to tell if one is within that margin. Signs are counted likewise. A percentage is null where the mean size is within the margin. Agreement between methods doesn't show that they're right.", "quantities": [{"quantity": "the energy of Ru(solid) + 2 CH4(g) + 3 HCl(g) → Ru(C2H4)Cl3* + 3.5 H2(g), in eV", "methods_and_checks": ["Plane-wave PAW DFT. rev-vdW-DF2 made the structures and vibrations, from starts that learned potentials proposed, and r²SCAN+rVV10, optB88-vdW and RPBE are single points on those structures. optB88-vdW is close kin to rev-vdW-DF2, so their agreement shows little, and RPBE has no dispersion, so it binds large fragments too weakly. A star marks what is adsorbed. Each fragment is alone in its cell on a clean face, where a film that grows is crowded and rough. Energies are electronic, with no zero-point energy unless they say so. Against 9 binding energies of H, O and small molecules on Ru, Rh and Ir, derived from measurements, the mean absolute error was 0.33 eV (29% of the mean size) in rev-vdW-DF2, 0.49 (43%) in r²SCAN+rVV10, 0.33 (29%) in optB88-vdW and 0.29 (25%) in RPBE. In rev-vdW-DF2, all of them were too strong. RPBE's error is mostly that of NH₃ and two alkanes, which it binds too weakly or not at all. In rev-vdW-DF2, 7 differences between them of over 0.2 eV (0.61 on average) were 25% off, and 100% had the right sign. So rev-vdW-DF2 missed our pass mark (0.2 eV and 25%, with differences under 50% off and 85% right in sign). Trends between faces are barely tested. No measured case had a halogen, a precursor or a large ligand, or was on Mo or a compound. In all 26 whole reactions that were checked against tabulated enthalpies (of metal halides, carbonyls and RuO₄), all four methods put the way from the gaseous precursor to the film too far uphill, by a mean 1.6 to 1.9 eV a molecule (47% to 57% of the mean size). Their spread doesn't show this error, and how it's shared among the steps is unknown."], "members": [{"member": "Ru(0001)", "note": "In DFT 2 of its 5 starts didn't stay whole, and the lowest of those became Ru(C2H4)Cl2* + Cl*, so this minimum may be a high and short-lived one, whose energy is no guide to how strongly the face binds it.", "rev-vdW-DF2": -1.96, "r²SCAN+rVV10": -2.43, "optB88-vdW": -2.0, "RPBE": 0.59}, {"member": "RuAl(100)", "note": "It had the program's warning on its electronic state: density in vacuum.", "rev-vdW-DF2": -2.69, "r²SCAN+rVV10": -2.69, "optB88-vdW": -3.03, "RPBE": -1.27}, {"member": "RuAl(110)", "rev-vdW-DF2": -1.43, "r²SCAN+rVV10": -1.71, "optB88-vdW": -1.58, "RPBE": 0.64}], "agreement": {"margin": 0.05, "all methods but RPBE": {"on_each_member's_sign": {"agree": 3, "disagree": 0}, "on_each_pair's_order": {"agree": 3, "disagree": 0}}, "all methods": {"on_each_member's_sign": {"agree": 1, "disagree": 2}, "on_each_pair's_order": {"agree": 2, "disagree": 0, "too_close_to_tell": 1}}, "r²SCAN+rVV10 against rev-vdW-DF2": {"on_each_member's_sign": {"agree": 3, "disagree": 0}, "on_each_pair's_order": {"agree": 3, "disagree": 0}, "mean_difference": -0.25, "mean_absolute_difference_as_percent_of_the_mean_size": 12.3, "mean_absolute_difference_in_changes_between_members_as_percent_of_their_mean_size": 37.3}, "optB88-vdW against rev-vdW-DF2": {"on_each_member's_sign": {"agree": 3, "disagree": 0}, "on_each_pair's_order": {"agree": 3, "disagree": 0}, "mean_difference": -0.177, "mean_absolute_difference_as_percent_of_the_mean_size": 8.7, "mean_absolute_difference_in_changes_between_members_as_percent_of_their_mean_size": 23.8}, "RPBE against rev-vdW-DF2": {"on_each_member's_sign": {"agree": 1, "disagree": 2}, "on_each_pair's_order": {"agree": 2, "disagree": 0, "too_close_to_tell": 1}, "mean_difference": 2.01, "mean_absolute_difference_as_percent_of_the_mean_size": 99.3, "mean_absolute_difference_in_changes_between_members_as_percent_of_their_mean_size": 89.7}}}]}